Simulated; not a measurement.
{"formula": "ZnSeO3", "space_group": "Pnma", "property": "lattice thermal conductivity", "of": {"temperature_K": 600}, "method": {"name": "the phonons' Boltzmann equation with three-phonon, four-phonon and isotope scattering, and wave-like tunnelling between branches, on forces from r²SCAN", "program": "The DFT code, phono3py 4.13 and FourPhonon 1.3, with our own scripts for the force constants", "known_error": "In our tests near 300 K, some in PBEsol, crystals that were too anharmonic for this method or had imaginary modes came out at 0.3 to 4 times the measured value."}, "notes": ["The crystal is taken as perfectly ordered, and any mixing of its elements on one kind of site, as in a solid solution, would usually lower the conductivity, and greatly if their masses differ widely.", "An element's sites are numbered in the order in which the structure lists them.", "Wavevectors q are in the reciprocal axes of the conventional cell.", "The remaining notes are on the crystal's structure and ground state.", "A real form can lie above another if it is made at high pressure or temperature. DFT can also misrank two forms, as r²SCAN puts rutile above anatase, and hcp Co above bcc.", "The gap in r²SCAN is typically 20 to 30% too narrow, by our tests."], "caution": "Some of these results are doubtful; see the notes after them.", "structure": {"cell": {"a": 5.929, "b": 7.661, "c": 5.046}, "sites": [["Zn", "4a", 0, 0, 0], ["Se", "4c", 0.0271, 0.25, 0.484], ["O", "4c", 0.0743, 0.25, 0.8203], ["O", "8d", 0.1878, 0.0777, 0.3679]], "relaxed_in": "r²SCAN", "starting_structure": "a calculated one from the Materials Project"}, "values": {"conductivity_W_per_m_K": null}, "ground_state": {"method": "r²SCAN", "program": "dft", "energy_above_hull_meV_per_atom": 44, "magnetic_order": "none"}, "notes_on_the_results": {"notes": ["The conductivity isn't settled, since at 600 K the calculated widths of its phonons are on average 11.0% of their frequencies, and we trust this perturbation theory only up to 8%. The fitted force constants give no imaginary phonon.", "The solution itself came to 1.32 W/(m K), as a mean over directions. That and the figures below may be far off, and count as no values. In our tests, crystals that were too anharmonic mostly came out at 0.4 to 0.9 times their measured conductivities, but CuI at 4 times. The force constants were fitted to the forces in 70 randomly displaced supercells, with Born charges found by perturbation theory with r²SCAN.", "By direction, the solution came to 1.26 W/(m K) along a, 1.49 along b and 1.20 along c.", "The heat capacity is 3.36 MJ/(m³ K). In displacements as large as classical thermal motion's, the cubic forces are 20% of the harmonic ones. The strongest bonds set that figure, which says little of a loosely held atom. Over all the modes, most of which carry little heat, the phonons' widths are on average 11.0% of their frequencies. Four-phonon collisions make 20% of the scattering of those that carry the heat.", "Half of the heat is carried by phonons below 69 cm⁻¹, and nine tenths below 386, in a spectrum that reaches 793 and whose widest gap runs from 510 to 640. Half is carried by free paths of over 2.4 nm, in modes that hold 1.3% of the heat capacity. Half is carried by phonons that are faster than 2.5 km/s, and half by those that live longer than 0.90 ps. These medians follow whichever modes still carry the heat, so more scattering can raise them.", "By frequency, in steps of 100 cm⁻¹ from zero, the shares of the heat are 61, 16, 8, 6, 2, 0 and 3%, with 4% above 700. By branch, counted from the lowest at each wavevector, the first 6 carry 21, 19, 18, 2, 2 and 1%, and the other 54 together 37%.", "These are the 8 modes with the largest shares of the heat on this mesh of 315 wavevectors, each with its number of equivalent wavevectors, its frequency, speed and lifetime, and their joint share: branch 3 at q = (1/7, 0, 0), ×2, 44 cm⁻¹, 5.2 km/s, 4.9 ps, 4.0%; branch 3 at q = (0, 1/5, 0), ×2, 43 cm⁻¹, 4.7 km/s, 4.3 ps, 3.1%; branch 3 at q = (1/7, 1/5, 0), ×4, 59 cm⁻¹, 4.3 km/s, 2.6 ps, 2.5%; branch 2 at q = (1/7, 0, 0), ×2, 23 cm⁻¹, 2.8 km/s, 11 ps, 2.5%; branch 1 at q = (0, 1/5, 0), ×2, 25 cm⁻¹, 2.8 km/s, 8.9 ps, 2.3%; branch 1 at q = (1/7, 1/5, 0), ×4, 34 cm⁻¹, 2.8 km/s, 4.7 ps, 1.9%; branch 2 at q = (1/7, 1/5, 1/9), ×8, 42 cm⁻¹, 3.0 km/s, 2.4 ps, 1.9%; branch 3 at q = (1/7, 0, 1/9), ×4, 56 cm⁻¹, 4.9 km/s, 1.4 ps, 1.6%. The modes nearest Γ also stand for the longer waves that the mesh misses, so their shares, and those of the lowest frequencies, depend on the mesh. The four-phonon rates are sampled at random, so the lifetime and share of a mode that is scattered mostly that way can be far off.", "It would be 16% higher without four-phonon scattering, the same with one isotope of each element, and the same by relaxation times. Tunnelling between modes gives 45% of it, or 0.60 W/(m K), which is left out of the shares of the heat above. Our own correction for the longest sound waves, which phono3py's mesh samples poorly, gives 7% of the conductivity. In grains of 100 nm, whose walls scatter every phonon, it is 1.27 W/(m K), or 96% as much. That includes 0.60 W/(m K) of tunnelling, which was calculated again with the walls' scattering added to the modes' widths. Of the heat in those grains, tunnelling aside, half is carried below 73 cm⁻¹ and nine tenths below 395, and the lowest three branches carry 56%. With tunnelling, the conductivity within such a grain is 1.19 W/(m K) along a, 1.44 along b and 1.17 along c. Tunnelling isn't calculated again for the mean values without four-phonon scattering and with one isotope of each element, but is held at 0.60 W/(m K).", "By the fitted force constants, the lowest optical mode at Γ is 89 cm⁻¹, moving the atoms mostly along c, with 75% of its kinetic energy on Zn and 21% on Se; and the lowest mode of the waves that double the cell, at q = (0, 1/2, 0), is 59 cm⁻¹, moving the atoms mostly along a, with 43% of its kinetic energy on Se, 35% on Zn and 22% on O (15% on O2). A mode can be low because its atoms are heavy, so these shares needn't show which atom is held most loosely.", "At 600 K its phonons are strongly damped. Heat then also shifts their frequencies, which is left out, and can change the value by a third or more.", "A separate calculation of its harmonic spectrum, by frozen waves, found no imaginary mode at its own wavevectors.", "The remaining notes are on the crystal's structure and ground state.", "The crystal lies 44 meV per atom above another structure of this formula, a measured one (COD 9017370) in space group Pbca."]}, "run_times": {"this_property": ["Drawing of randomly displaced supercells: 4 s on 4 vCPUs (Intel Xeon).", "r²SCAN single point, 68 runs: from 9 s (80 atoms, 4 k-points) to 32 s (100 atoms, 2×2×2 k-mesh) on 16 vCPUs (AMD EPYC), summing to 19 min.", "r²SCAN single point, 6 runs (60 atoms): from 21 s (4 k-points) to 37 s (6 k-points) on 4 vCPUs (AMD EPYC), summing to 2.9 min.", "r²SCAN DFPT permittivity and Born charges with their ground state (20 atoms, 54 k-points, further k-points of its own for the field's response): 12 s on 16 vCPUs (AMD EPYC).", "phono3py and FourPhonon, phonon Boltzmann transport with three-phonon scattering and randomly sampled four-phonon processes, after a fit of force constants to given forces (20 atoms, 315 three-phonon q-points): 3.8 min on 16 vCPUs (AMD EPYC).", "Together these used 6.3 vCPU-hours."]}}